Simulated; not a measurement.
{"formula": "Ca2Ti2O5Se2", "space_group": "C2/m", "property": "band gap under pressure", "method": {"name": "r²SCAN, from cells of slightly less and more volume with the shape and atoms relaxed, at 0 K", "program": "dft", "known_error": "In our tests of r²SCAN on nine mostly stiff crystals without moments, the gap's dE/d ln V was on average 1.0 eV from the measured one and its dE/dP 7 meV per GPa, though a soft crystal's error per GPa can be many times that."}, "caution": "The crystal's structure or ground state is in some doubt; see the notes after the results.", "values": {"gap_slope_with_pressure_meV_per_GPa": 114, "gap_slope_with_log_volume_eV": -9.44, "least_direct_gap_slope_with_log_volume_eV": -10.1, "hydrostatic_bulk_modulus_GPa": 82.7}, "structure": {"cell": {"a": 5.333, "b": 5.327, "c": 12.468, "beta": 92.86}, "sites": [["Ca", "4i", 0.455, 0, 0.6976], ["Ti", "4i", 0.0169, 0, 0.1439], ["O", "2a", 0, 0, 0], ["O", "8j", 0.2283, 0.2518, 0.8133], ["Se", "4i", 0.0652, 0, 0.4119]], "relaxed_in": "r²SCAN", "starting_structure": "a calculated one from the Alexandria database"}, "ground_state": {"method": "r²SCAN", "program": "dft", "energy_above_hull_meV_per_atom": 102, "band_gap_eV": 0.35, "magnetic_order": "none"}, "notes_on_the_results": {"notes": ["With 1% less and more volume (steps of 0.01 in ln V), and the shape and atoms relaxed, the pressure changes by +0.84 and −0.81 GPa, which is a bulk modulus of 82.7 GPa. Each 1% of volume changes a by 0.19%, b by 0.19% and c by 0.59%, and the angles too.", "The r²SCAN gap changes by +96 meV when squeezed and by −93 meV when stretched, so dE/d ln V is −9.44 eV and dE/dP is 114.2 meV per GPa.", "The least direct gap changes by +104 meV when squeezed and by −99 meV when stretched, so its dE/d ln V is −10.12 eV and its dE/dP is 122.4 meV per GPa.", "The remaining notes are on the crystal's structure and ground state.", "In r²SCAN, a gap as narrow as this crystal's is often half the real one, or less."]}, "run_times": {"this_property": ["r²SCAN relaxation in a fixed cell, 9 runs (11 atoms, 256 k-points): from 11 s (2 steps) to 30 s (6 steps) on 16 vCPUs (AMD EPYC), summing to 2.5 min.", "r²SCAN single point with band energies, 3 runs (11 atoms, 128 k-points, bands at 47 k-points): 10 to 20 s each on 4 vCPUs (AMD EPYC), summing to 48 s.", "Together these used 44 vCPU-minutes."]}}